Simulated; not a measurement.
{"material": "amorphous Hf₆₅Mg₁₈Al₁₇ oxide", "nominal_atomic_percent": {"Al": 6.22, "Hf": 23.77, "Mg": 6.58, "O": 63.44}, "how_its_cells_were_made": "The learned potential PET-MAD-S 1.6 cooled 6 melts of about 98 atoms (starting temperature 4100 to 4500 K) at 90 to 99 K/ps, with its pressure corrected to DFT's, to 45% of their starting temperature, and then to 300 K in a few ps. VASP, in r²SCAN+rVV10 without spin, then relaxed each glass's atoms and volume at 0 K. Springs kept the hot anions from pairing. So fast a quench leaves more disorder than a real glass has, and the composition may really crystallise or unmix.", "cell": "Number 6 of 6. One cell's values scatter about the glass's.", "atoms_in_the_cell": {"Al": 6, "Hf": 23, "Mg": 6, "O": 61}, "structure": {"method": "A learned potential's quench, last relaxed in r²SCAN+rVV10 by our DFT code.", "cubic_cell_side_angstrom": 10.482, "positions_angstrom": {"Al": [[1.72, 8.92, 1.83], [2.15, 1.05, 2.06], [9.59, 4.38, 6.31], [0.46, 1.17, 6.75], [4.78, 1.39, 7.33], [4.23, 9.03, 0.97]], "Hf": [[8.29, 9.77, 7.69], [2.8, 8.88, 7.05], [9.4, 0.68, 2.32], [7.66, 3.84, 3.71], [7.65, 2.98, 0.63], [6.62, 6.1, 1.01], [3.19, 5.88, 9.45], [5.44, 1.65, 2.74], [4.63, 3.76, 5.67], [5.83, 9.62, 5.7], [8.93, 8.57, 0.21], [2.76, 6.14, 2.03], [9.8, 6.16, 3.11], [4.59, 7.03, 4.19], [5.92, 7.91, 9.05], [0.94, 3.45, 8.36], [5.77, 0.58, 10.02], [1.8, 5.94, 5.96], [7.69, 2.42, 7.39], [9.09, 5.66, 8.93], [7.9, 7.24, 5.71], [0.48, 9.05, 4.49], [0.49, 3.46, 1.27]], "Mg": [[1.15, 0.12, 9.86], [6.57, 9.17, 2.62], [3.13, 0.39, 4.66], [1.15, 3.43, 4.37], [0.29, 8.12, 8.29], [3.63, 2.93, 10.26]], "O": [[9.71, 10.48, 4.12], [3.49, 1.65, 3.04], [7.97, 5.72, 4.19], [0.08, 5.12, 4.93], [7.83, 9.38, 5.75], [6.37, 8.01, 4.27], [9.74, 9.68, 9.18], [9.09, 7.96, 7.33], [9.49, 7.65, 4.5], [7.65, 1.92, 2.59], [3.92, 8.81, 5.12], [5.32, 10.42, 1.46], [4.77, 5.98, 2.48], [7.33, 1.86, 9.41], [5.85, 7.99, 1.09], [5.73, 3.17, 4.12], [0.45, 5.34, 7.47], [5.59, 2.32, 0.76], [4.36, 10.12, 7.16], [2.83, 4.03, 8.62], [3.93, 1.79, 5.84], [1.07, 1.48, 8.39], [5.81, 0.16, 3.99], [9.5, 2.1, 0.73], [5.14, 5.69, 5.52], [0.21, 4.4, 9.99], [6.25, 7.99, 7.12], [8.35, 5.62, 6.94], [9.22, 3.58, 8.05], [9.27, 4.14, 2.44], [1.83, 9.21, 8.64], [10.17, 7.09, 9.84], [8.45, 6.89, 1.69], [4.37, 1.54, 9.03], [3.17, 4.68, 0.65], [1.94, 2.14, 0.59], [8.31, 3.26, 5.57], [0.15, 9.8, 1.17], [1.81, 10.08, 3.27], [0.48, 2.87, 6.24], [7.78, 4.71, 10.17], [0.74, 2.03, 2.86], [3.04, 6.82, 7.54], [0.76, 7.66, 2.69], [2.68, 4.18, 5.46], [9.2, 0.95, 7.05], [4.59, 9.24, 9.7], [1.13, 4.96, 2.5], [2.63, 6.46, 4.2], [3.41, 8.18, 2.32], [8.11, 9.79, 1.65], [7.65, 7.1, 9.71], [5.75, 3.08, 7.21], [6.7, 4.33, 1.94], [5.15, 6.13, 9.72], [2.42, 7.16, 0.27], [1.17, 7.91, 6.12], [1.48, 10.44, 5.94], [6.54, 0.64, 7.16], [7.17, 9.56, 9.45], [2.67, 10.14, 0.88]]}}, "density": {"method": "The volume that VASP's r²SCAN+rVV10 gave after the learned potential's quench.", "known_error": "It was 4% from the measured density (root mean square) in 45 oxide glasses and dense films.", "g_per_cm3": 7.77}, "thermal_conductivity": {"method": "Calculated by the harmonic theory of Allen and Feldman, in r²SCAN+rVV10 without spin, by our plane-wave PAW DFT code. That relaxed the cell's atoms again at its volume, to 0.003 eV/Å, and found its force constants by perturbation theory, at 500 eV and Γ. They were interpolated to 4×4×4 wavevectors, with the long-ranged forces of the Born charges. A mode's diffusivity sums its couplings to the others by the heat flux, and we gave that sum's delta function a Gaussian's standard deviation of 1.3 meV, which is four spacings of the lower half of the modes. The modes have Bose–Einstein statistics, and the structure is frozen at every temperature. Anharmonicity, the long free paths of sound waves, any electrons' heat and a film's interfaces are left out.", "known_error": "It usually reads low, and it failed its check on films. For about 55 bulk oxide glasses at room temperature, it gave a median 0.8 of the measured value, and 0.65 to 1.1 for eight in ten. About a quarter of those were measured as diffusivities, which we multiplied by our own heat capacities. For 19 oxide and nitride films the median was 0.8 too, but that range was 0.5 to 1.6, and it predicted the changes between one laboratory's films no better than assuming none. In–Zn and In–Ga–Zn oxides read 0.45 to 0.75, and no oxide of Hf or Zr could be checked. Other temperatures are nearly unchecked, and the cold values can be much lower still, as Si₃N₄'s was at 100 K.", "at_300_k_w_per_m_k": 0.796, "along_x_y_and_z_at_300_k_w_per_m_k": [0.745, 0.838, 0.804], "by_temperature_w_per_m_k": {"100 K": 0.365, "150 K": 0.518, "200 K": 0.64, "250 K": 0.73, "300 K": 0.796, "400 K": 0.879, "500 K": 0.925, "600 K": 0.954}}, "dielectric_response": {"method": "Perturbation theory in r²SCAN+rVV10 by our DFT code, on a shifted 2×2×2 mesh, with the ions' part from the harmonic modes at Γ. One soft mode can dominate that part in a cell.", "known_error": "These weren't themselves checked against measurements. In 356 oxide cells both constants were a median 2% above those of a method in VASP, whose static constant erred by about 25% against measured oxides. That one was 1.6 to 1.8 times too high for five of nine films with much La or Zr, and only 0.4 to 0.6 of the four highest measured constants, those of Nb₂O₅, SrTa₂O₆, LaLuO₃ and a bismuth borate.", "electronic_dielectric_constant": 3.9, "static_dielectric_constant": 16.3, "mean_born_charges_e": {"Al": 2.96, "Hf": 4.78, "Mg": 2.22, "O": -2.31}}, "run_times": ["r²SCAN+rVV10 relaxation, perturbation theory with a field and Allen–Feldman sums in our DFT code (96 atoms): 565 s on 16 vCPUs (AMD EPYC)."]}